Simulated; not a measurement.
{"material": "amorphous Al₀.₉Ge₀.₁O₁.₅₅ on GaN", "family": "amorphous insulators on GaN and silicon carbide", "design": {"channel": "GaN", "host": "Al", "guest": "Ge", "share": 0.1, "nitrogen": 0}, "what": "one cell of amorphous Al₀.₉Ge₀.₁O₁.₅₅", "formula": "Al44Ge5O76", "method": "Quenched from the melt with the learned potential PET-MAD, which also gave the vibrations, and relaxed with its cell in r²SCAN (our DFT code). The gap with vibrations is from one snapshot, so its difference from the gap at rest is noisy. A gap is at Γ. It passes over one filled level for every 20 anions, and up to as many empty ones that are spread over fewer than ten atoms. Our DFT code is version 0.2.0, and VASP is version 6.6.1, in our patched build r10. PET-MAD gives forces in two ways, as the gradient of its energy and by a quicker direct prediction, which needn't agree with it. This cell was quenched with the gradient, and the glasses in the method's own check against measurements with the direct forces. The optical permittivity is from r²SCAN in VASP.", "check_against_measurements": {"summary": "Barriers for holes were compared with 18 photoemission values from three groups, mostly of simple oxides on GaN. A change of insulator within one group's values was 0.63 eV off, against 1.03 eV for predicting no change, but among the metal oxides alone it was hardly better than predicting no change. Barriers for electrons failed the same check (1.6 eV off, no better than no change), and oxynitrides, the interface's own dipole and the other properties are unchecked.", "properties": {"barrier for holes": {"bar": "missed, with an error in a change of 0.63 eV, where 0.5 was allowed and predicting no change gives 1.03", "least_change_taken_as_resolved": "0.65 eV"}}, "failed": {"barrier for electrons": "an error in a change of 1.63 eV, against a bar of 0.50 and 1.60 for predicting no change"}}, "known_limit": "Against 12 measured cases on GaN and SiC, ten of this method's conduction edges were within about 0.8 eV, as often high as low. MgO's was about 3 eV too low, and that of an oxide of Al and Ti 1.5 eV too high. So a change in the barrier for electrons between insulators was no better than predicting none.", "caveats": ["By our own rule, a cell is partly crystallised if its cations' strongest Bragg peak is over half a perfect crystal's. Glassy ones have 0.15 to 0.4 of it, and some lie between.", "The hybrid's gaps of these glasses can miss those of real films by about 2 eV either way. Silica's is 9.9 eV against a measured 8.9 (Afanas'ev and Stesmans, 2000), and MgO's barriers on GaN are 2.3 eV for holes and 0.1 for electrons, against a measured 1.2 and 2.8 (Supardan and colleagues, 2019)."], "quench_ps": 14.1, "partly_crystallised": false, "density_g_cm3": 3.104, "optical_permittivity_zz": 2.708, "gap_ev": {"r2scan": 3.795, "hse06": 4.944, "dielectric_dependent_pbe0": 6.94, "dielectric_dependent_pbe0_with_vibrations": 6.73}, "cations": {"Al": {"anions_around": 4.455, "median_bond_angstrom": 1.805}, "Ge": {"anions_around": 4.2, "median_bond_angstrom": 1.779}}, "largest_force_left_ev_angstrom": 0.042, "structure_from_learned_potential": {"lattice_angstrom": [[11.401, 0.0, 0.0], [0.0, 11.401, 0.0], [0.0, 0.0, 11.401]], "sites_fractional": [["O", 0.9852, 0.0357, 0.8673], ["O", 0.0534, 0.4403, 0.4], ["O", 0.2037, 0.5286, 0.6038], ["O", 0.2758, 0.3133, 0.3972], ["Al", 0.0098, 0.0639, 0.7001], ["Ge", 0.9364, 0.021, 0.4409], ["Al", 0.2951, 0.7468, 0.5033], ["Al", 0.4325, 0.772, 0.2943], ["O", 0.4462, 0.534, 0.0851], ["O", 0.8098, 0.9459, 0.494], ["Al", 0.3325, 0.3043, 0.7438], ["Al", 0.9392, 0.1885, 0.8622], ["Ge", 0.512, 0.0892, 0.5295], ["O", 0.1564, 0.9925, 0.7044], ["O", 0.9865, 0.8107, 0.8839], ["O", 0.0044, 0.3995, 0.6353], ["O", 0.47, 0.4652, 0.4298], ["Al", 0.6797, 0.6454, 0.7595], ["Al", 0.1156, 0.8499, 0.6635], ["Al", 0.596, 0.5503, 0.3776], ["O", 0.8891, 0.5543, 0.2533], ["Al", 0.3281, 0.4314, 0.1124], ["Al", 0.4583, 0.4855, 0.7962], ["Al", 0.929, 0.9462, 0.2125], ["O", 0.2731, 0.6165, 0.419], ["Al", 0.1055, 0.253, 0.0809], ["Al", 0.5637, 0.7868, 0.0725], ["Al", 0.595, 0.5032, 0.0969], ["O", 0.5234, 0.864, 0.2042], ["O", 0.6453, 0.4837, 0.2436], ["O", 0.4254, 0.0976, 0.2326], ["O", 0.0342, 0.9389, 0.3515], ["O", 0.0984, 0.7073, 0.237], ["Al", 0.207, 0.5841, 0.7522], ["O", 0.3574, 0.6051, 0.8147], ["Ge", 0.8137, 0.8775, 0.6323], ["O", 0.8887, 0.0875, 0.2985], ["O", 0.4612, 0.1754, 0.0137], ["Al", 0.1528, 0.4472, 0.9408], ["Ge", 0.7468, 0.4208, 0.8271], ["O", 0.6362, 0.8964, 0.9857], ["O", 0.6337, 0.085, 0.1598], ["O", 0.1877, 0.7339, 0.7243], ["Al", 0.3592, 0.525, 0.5375], ["Al", 0.6525, 0.8447, 0.8429], ["Al", 0.1689, 0.8186, 0.1446], ["Al", 0.1117, 0.316, 0.6925], ["O", 0.5991, 0.1159, 0.6484], ["Al", 0.5153, 0.2166, 0.1585], ["O", 0.8455, 0.9854, 0.0633], ["O", 0.2061, 0.3953, 0.7978], ["O", 0.9638, 0.8967, 0.6617], ["O", 0.0459, 0.9169, 0.1045], ["O", 0.7623, 0.7288, 0.6296], ["O", 0.8709, 0.3314, 0.8695], ["O", 0.4063, 0.4293, 0.6599], ["O", 0.2229, 0.4705, 0.2285], ["O", 0.2169, 0.1279, 0.0921], ["Al", 0.3381, 0.6604, 0.0341], ["O", 0.3216, 0.7063, 0.1954], ["Al", 0.1568, 0.3653, 0.3192], ["Al", 0.9423, 0.6857, 0.2086], ["Al", 0.4038, 0.7472, 0.7478], ["O", 0.8546, 0.1354, 0.7345], ["O", 0.5878, 0.2675, 0.2945], ["O", 0.732, 0.5321, 0.457], ["O", 0.7819, 0.5267, 0.7134], ["Al", 0.3143, 0.184, 0.9758], ["O", 0.4019, 0.3253, 0.1999], ["O", 0.168, 0.8373, 0.5167], ["O", 0.4487, 0.2191, 0.4716], ["O", 0.0906, 0.5707, 0.8594], ["O", 0.2391, 0.2568, 0.6221], ["O", 0.0404, 0.4062, 0.0391], ["Al", 0.5624, 0.2613, 0.9249], ["O", 0.0059, 0.1041, 0.5436], ["O", 0.0624, 0.2, 0.7702], ["O", 0.533, 0.6824, 0.3567], ["Al", 0.2922, 0.1851, 0.4926], ["Al", 0.7136, 0.3463, 0.2588], ["O", 0.9377, 0.6657, 0.0495], ["O", 0.4376, 0.3449, 0.8601], ["Al", 0.0594, 0.693, 0.9474], ["O", 0.8647, 0.8129, 0.2353], ["O", 0.2402, 0.3202, 0.0148], ["O", 0.7534, 0.7223, 0.8724], ["O", 0.3925, 0.677, 0.5998], ["O", 0.5665, 0.004, 0.4171], ["Al", 0.4424, 0.3272, 0.3563], ["Al", 0.2197, 0.6162, 0.2756], ["O", 0.0685, 0.263, 0.2365], ["Al", 0.915, 0.2397, 0.2635], ["Al", 0.2755, 0.0743, 0.2276], ["Al", 0.6975, 0.0323, 0.0321], ["Al", 0.1964, 0.9284, 0.3877], ["O", 0.6019, 0.3463, 0.0528], ["O", 0.5626, 0.7483, 0.7605], ["O", 0.667, 0.1244, 0.9113], ["Al", 0.8924, 0.4851, 0.3843], ["Al", 0.5469, 0.0072, 0.2651], ["O", 0.8217, 0.3012, 0.1512], ["O", 0.8379, 0.3358, 0.3614], ["Al", 0.7916, 0.6433, 0.0009], ["O", 0.9736, 0.205, 0.0159], ["O", 0.233, 0.0834, 0.3834], ["O", 0.7839, 0.4873, 0.975], ["O", 0.7269, 0.9384, 0.7452], ["O", 0.3466, 0.8475, 0.3991], ["Al", 0.8935, 0.3607, 0.0239], ["Al", 0.7049, 0.1345, 0.7559], ["O", 0.4442, 0.7568, 0.9874], ["O", 0.6561, 0.6561, 0.0784], ["O", 0.3165, 0.1536, 0.8212], ["Al", 0.8097, 0.5916, 0.5732], ["O", 0.2511, 0.5338, 0.0177], ["O", 0.6568, 0.2994, 0.7934], ["Al", 0.0653, 0.4988, 0.5426], ["Al", 0.3069, 0.0233, 0.7274], ["Ge", 0.9644, 0.9318, 0.9708], ["O", 0.604, 0.5241, 0.8281], ["O", 0.3643, 0.0616, 0.5848], ["O", 0.1919, 0.7482, 0.0105], ["O", 0.3774, 0.895, 0.7603], ["O", 0.2332, 0.9264, 0.2297], ["O", 0.9443, 0.5897, 0.5074]]}, "structure_after_r2scan": {"lattice_angstrom": [[11.236, 0.239, -0.12], [0.239, 11.57, -0.125], [-0.12, -0.125, 11.392]], "sites_fractional": [["O", 0.009, 0.0348, 0.872], ["O", 0.053, 0.4453, 0.3968], ["O", 0.2, 0.5366, 0.6077], ["O", 0.278, 0.3157, 0.3988], ["Al", 0.0109, 0.0625, 0.6986], ["Ge", 0.9326, 0.0179, 0.441], ["Al", 0.306, 0.7465, 0.4994], ["Al", 0.4326, 0.7707, 0.2895], ["O", 0.4414, 0.5341, 0.0874], ["O", 0.8115, 0.9406, 0.4951], ["Al", 0.3317, 0.3042, 0.7445], ["Al", 0.9449, 0.1835, 0.8648], ["Ge", 0.5172, 0.0851, 0.527], ["O", 0.1628, 0.9967, 0.6973], ["O", 0.9744, 0.8105, 0.8848], ["O", 0.0029, 0.3992, 0.6266], ["O", 0.4725, 0.4634, 0.4345], ["Al", 0.6758, 0.6409, 0.7625], ["Al", 0.1259, 0.8546, 0.6634], ["Al", 0.5938, 0.5476, 0.3806], ["O", 0.8837, 0.5678, 0.2559], ["Al", 0.3275, 0.4304, 0.1121], ["Al", 0.4564, 0.4822, 0.7975], ["Al", 0.9264, 0.9508, 0.2091], ["O", 0.2753, 0.6165, 0.4198], ["Al", 0.1097, 0.2567, 0.0791], ["Al", 0.5581, 0.7866, 0.0642], ["Al", 0.5937, 0.5073, 0.0977], ["O", 0.5208, 0.858, 0.2007], ["O", 0.6419, 0.4826, 0.245], ["O", 0.4237, 0.0918, 0.2352], ["O", 0.0354, 0.937, 0.3525], ["O", 0.0958, 0.7119, 0.2392], ["Al", 0.2045, 0.5945, 0.7541], ["O", 0.3548, 0.6025, 0.8209], ["Ge", 0.8175, 0.8732, 0.6339], ["O", 0.8905, 0.0915, 0.2977], ["O", 0.4671, 0.1838, 0.0187], ["Al", 0.1472, 0.4482, 0.9366], ["Ge", 0.7445, 0.4191, 0.8259], ["O", 0.6266, 0.896, 0.981], ["O", 0.6307, 0.0748, 0.1617], ["O", 0.2024, 0.7453, 0.7366], ["Al", 0.3578, 0.5254, 0.5416], ["Al", 0.6506, 0.8426, 0.8377], ["Al", 0.1704, 0.8156, 0.1479], ["Al", 0.1068, 0.3119, 0.6906], ["O", 0.6058, 0.114, 0.6456], ["Al", 0.5105, 0.2035, 0.1693], ["O", 0.8432, 0.9906, 0.0562], ["O", 0.1997, 0.3889, 0.7978], ["O", 0.9699, 0.8966, 0.664], ["O", 0.0452, 0.917, 0.1055], ["O", 0.7662, 0.7281, 0.6345], ["O", 0.8702, 0.3256, 0.8668], ["O", 0.403, 0.4268, 0.6611], ["O", 0.2229, 0.4729, 0.2289], ["O", 0.2222, 0.1288, 0.0888], ["Al", 0.3329, 0.6548, 0.0297], ["O", 0.3165, 0.7067, 0.1952], ["Al", 0.1589, 0.3703, 0.3166], ["Al", 0.9372, 0.6944, 0.2122], ["Al", 0.393, 0.7491, 0.757], ["O", 0.8556, 0.1237, 0.7437], ["O", 0.5931, 0.2648, 0.2938], ["O", 0.7326, 0.5322, 0.4594], ["O", 0.779, 0.523, 0.7127], ["Al", 0.3182, 0.1839, 0.9754], ["O", 0.4033, 0.3246, 0.2028], ["O", 0.1761, 0.8379, 0.5178], ["O", 0.4528, 0.214, 0.4677], ["O", 0.0863, 0.5762, 0.8546], ["O", 0.239, 0.2556, 0.6205], ["O", 0.0386, 0.4062, 0.0349], ["Al", 0.5656, 0.2667, 0.9292], ["O", 0.9978, 0.1036, 0.5445], ["O", 0.0598, 0.1989, 0.7656], ["O", 0.5288, 0.6788, 0.3587], ["Al", 0.2943, 0.1864, 0.4899], ["Al", 0.7124, 0.3453, 0.2525], ["O", 0.936, 0.6674, 0.0529], ["O", 0.4369, 0.3464, 0.8615], ["Al", 0.0513, 0.6947, 0.9495], ["O", 0.8581, 0.8243, 0.2322], ["O", 0.2425, 0.3198, 0.0156], ["O", 0.7496, 0.7175, 0.8756], ["O", 0.3925, 0.673, 0.6054], ["O", 0.5707, 0.9958, 0.4156], ["Al", 0.4444, 0.3272, 0.3606], ["Al", 0.2188, 0.6172, 0.2763], ["O", 0.0736, 0.2662, 0.2347], ["Al", 0.92, 0.2407, 0.2634], ["Al", 0.2715, 0.0716, 0.2268], ["Al", 0.6901, 0.029, 0.0281], ["Al", 0.1994, 0.9304, 0.3895], ["O", 0.6136, 0.3611, 0.043], ["O", 0.5573, 0.7448, 0.762], ["O", 0.6636, 0.1262, 0.9121], ["Al", 0.8882, 0.4916, 0.3813], ["Al", 0.5488, 0.9967, 0.2644], ["O", 0.8239, 0.3, 0.1479], ["O", 0.8405, 0.3426, 0.3564], ["Al", 0.7902, 0.6404, 0.0026], ["O", 0.9778, 0.2062, 0.0163], ["O", 0.2311, 0.0848, 0.3831], ["O", 0.7918, 0.489, 0.9705], ["O", 0.728, 0.9322, 0.7472], ["O", 0.3504, 0.8468, 0.3984], ["Al", 0.8919, 0.3591, 0.0216], ["Al", 0.7043, 0.1392, 0.7595], ["O", 0.4337, 0.7532, 0.9844], ["O", 0.6522, 0.6546, 0.0776], ["O", 0.323, 0.1555, 0.8202], ["Al", 0.811, 0.5904, 0.5779], ["O", 0.2441, 0.5318, 0.0178], ["O", 0.656, 0.2983, 0.7926], ["Al", 0.0647, 0.4987, 0.542], ["Al", 0.3135, 0.0271, 0.7245], ["Ge", 0.9666, 0.9356, 0.9679], ["O", 0.6027, 0.5218, 0.8277], ["O", 0.3701, 0.0625, 0.5824], ["O", 0.1864, 0.7462, 0.0107], ["O", 0.3838, 0.8994, 0.7628], ["O", 0.2341, 0.9268, 0.2294], ["O", 0.9437, 0.5939, 0.509]]}, "run_times": ["r²SCAN and HSE06 on the channel's crystal in our DFT code (4 atoms): 11 s on 16 vCPUs (Intel Xeon).", "melt and quench of the insulator on the channel with PET-MAD, 10 runs (307 atoms): 1,398 to 2,765 s each on 16 vCPUs (AMD EPYC).", "r²SCAN relaxation of the stack in our DFT code, 10 runs (397 atoms): 320 to 1,260 s each on 16 vCPUs (AMD EPYC, Intel Xeon).", "melt, quench and vibrations of the glass with PET-MAD, on its energy's gradient, 6 runs (125 atoms): 3,855 to 4,158 s each on 4 vCPUs (AMD EPYC).", "r²SCAN relaxation of the glass in our DFT code, 6 runs (125 atoms): 83 to 126 s each on 16 vCPUs (AMD EPYC).", "levels of the glass in our DFT code, once with HSE06 and twice with dielectric-dependent PBE0, 6 runs (125 atoms): 163 to 224 s each on 16 vCPUs (AMD EPYC)."]}